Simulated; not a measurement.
{"formula": "ZnCo2O4", "space_group": "Fd-3m", "property": "the optical frequencies, with the atoms that move in each", "method": {"name": "lattice dynamics at Γ, starting from the crystal as relaxed in PBE0", "program": "our DFT code", "run_in": "PBE0", "as_run": ["Our DFT code calculated the vibrations at Γ by perturbation theory in PBE0, for the relaxed crystal. The force constants come from a coarser k-mesh than usual, and are corrected by the change that r²SCAN shows between the two."], "in_general": "The harmonic frequencies at the zone centre of the primitive cell are calculated in the ground state's own method and magnetic order, for a metal or an insulator. They leave out the longitudinal shift, anharmonicity and the rest of the zone, so they can't show that a crystal is stable. Against 15 or more crystals' measurements, r²SCAN's and HSE06's highest frequency was typically 2 or 3% off, more if soft. Our DFT code gives the force constants, or VASP the forces on displaced atoms, from which our own scripts take them. The scripts impose the crystal's symmetry and the acoustic sum rule, and find the modes."}, "notes": ["Our DFT code calculated the vibrations at Γ by perturbation theory in PBE0, for the relaxed crystal. The force constants come from a coarser k-mesh than usual, and are corrected by the change that r²SCAN shows between the two."], "structure": {"origin_choice": 2, "cell": {"a": 8.052}, "sites": [["Zn", "8a", 0.125, 0.125, 0.125], ["Co", "16d", 0.5, 0.5, 0.5], ["O", "32e", 0.2646, 0.2646, 0.2646]], "relaxed_in": "PBE0", "starting_structure": "a calculated one from the Materials Project"}, "values": {"lowest_optical_vibration_at_Γ_in_cm⁻¹": 190, "highest_vibration_at_Γ_without_the_longitudinal_shift_in_cm⁻¹": 751}, "notes_on_the_results": {"notes": ["Optical vibrations at Γ in cm⁻¹, each with the element that has the largest share of its kinetic energy: 190 (×3, 95% Zn), 207 (×3, 64% Zn), 256 (×3, 76% Co), 383 (×2, 99% Co), 405 (×3, 82% Co), 490 (×3, 100% O), 496 (100% Co), 526 (×2, 100% O), 545 (×3, 76% O), 546 (×2, 99% O), 554 (×3, 96% O), 584 (×3, 72% O), 658 (×3, 99% O), 689 (×3, 82% O), 719 (100% O), 751 (100% O). In a polar crystal these are the transverse frequencies.", "Each element's frequency in cm⁻¹, if one of its atoms moved in every primitive cell, all in step, with the other atoms held, as a root mean square over sites and directions: Zn 220, Co 394 and O 571. The root mean square of all the frequencies at Γ, with the three acoustic ones as zero, is 487 cm⁻¹."]}, "run_times": {"this_calculation": ["Our DFT code, PBE0 DFPT Γ-point phonons with their ground state (14 atoms, 4×4×4 k-mesh): 5.5 min on 16 vCPUs (AMD EPYC).", "Our DFT code, r²SCAN DFPT Γ-point phonons with their ground state (14 atoms, 4×4×4 k-mesh): 27 s on 4 vCPUs (AMD EPYC).", "Our DFT code, r²SCAN DFPT Γ-point phonons with their ground state (14 atoms, 5×5×5 k-mesh): 33 s on 16 vCPUs (AMD EPYC).", "Together these used 98 vCPU-minutes."]}}